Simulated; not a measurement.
{"formula": "V2CoIrSi2", "space_group": "Pm", "property": "Mössbauer parameters", "of": {"nucleus": "193Ir"}, "method": {"name": "r²SCAN", "program": "dft", "known_error": "These runs use's own PAW data, which differ from the ground state's."}, "notes": ["Spin–orbit coupling is left out, which can move the gradients at and beside Ir. In our tests it moved some heavy elements' by next to nothing, and Bi's in Bi₂Se₃ by over half.", "The remaining notes are on the crystal's structure and ground state.", "r²SCAN puts the magnetic metals Cr, Fe and Co too low in energy beside many of their compounds, so one that has been made can seem unstable, most of all where that element is among its competing phases.", "In an intermetallic compound, boride, carbide or silicide of a transition metal, the gap in r²SCAN can be too wide as well as too narrow."], "structure": {"cell": {"a": 6.819, "b": 3.918, "c": 13.028, "beta": 99.68}, "sites": [["V", "1a", 0, 0, 0], ["V", "1a", 0.237, 0, 0.749], ["V", "1a", 0.4857, 0, 0.5031], ["V", "1a", 0.7448, 0, 0.2402], ["V", "1b", 0.0113, 0.5, 0.5061], ["V", "1b", 0.2445, 0.5, 0.2396], ["V", "1b", 0.5037, 0.5, 0.0068], ["V", "1b", 0.7666, 0.5, 0.7592], ["Co", "1a", 0.1857, 0, 0.5662], ["Co", "1a", 0.6882, 0, 0.0617], ["Co", "1a", 0.9418, 0, 0.8177], ["Co", "1b", 0.1859, 0.5, 0.06], ["Ir", "1a", 0.4328, 0, 0.3093], ["Ir", "1b", 0.4384, 0.5, 0.8161], ["Ir", "1b", 0.688, 0.5, 0.5677], ["Ir", "1b", 0.936, 0.5, 0.3109], ["Si", "1a", 0.1239, 0, 0.3822], ["Si", "1a", 0.3704, 0, 0.1169], ["Si", "1a", 0.6366, 0, 0.8806], ["Si", "1a", 0.8835, 0, 0.632], ["Si", "1b", 0.1209, 0.5, 0.8795], ["Si", "1b", 0.3656, 0.5, 0.6264], ["Si", "1b", 0.624, 0.5, 0.3777], ["Si", "1b", 0.8737, 0.5, 0.1176]], "relaxed_in": "r²SCAN", "starting_structure": "a calculated one from the Open Quantum Materials Database"}, "values": {"sites": {"Ir1": {"isomer_shift_mm_per_s": 2.0, "quadrupole_splitting_mm_per_s": 0.11, "Vzz_1e21_V_per_m2": 0.7, "asymmetry": 0.38, "Vzz_axis": "along a"}, "Ir2": {"isomer_shift_mm_per_s": 1.96, "quadrupole_splitting_mm_per_s": -0.53, "Vzz_1e21_V_per_m2": -3.23, "asymmetry": 0.63, "Vzz_axis": "at 48° to its shortest bond (to Si)"}, "Ir3": {"isomer_shift_mm_per_s": 1.96, "quadrupole_splitting_mm_per_s": -0.49, "Vzz_1e21_V_per_m2": -3.14, "asymmetry": 0.06, "Vzz_axis": "at 54° to its shortest bond (to Si)"}, "Ir4": {"isomer_shift_mm_per_s": 1.97, "quadrupole_splitting_mm_per_s": -0.19, "Vzz_1e21_V_per_m2": -1.21, "asymmetry": 0.13, "Vzz_axis": "at 38° to its shortest bond (to Si)"}}, "mean_isomer_shift_mm_per_s": 1.97}, "ground_state": {"method": "r²SCAN", "program": "dft", "energy_above_hull_meV_per_atom": 65, "magnetic_order": "none"}, "notes_on_the_results": {"notes": ["The parameters are for atoms at rest. Velocities are for the γ ray of 73 keV. The splitting has the sign of eQVzz, for the ground level's tabulated quadrupole moment Q of +751 mb (Stone, IAEA, INDC(NDS)-0833, 2021). A site's number counts its element's sites in the structure's order.", "By Löwdin's projections in the DFT code, Ir2's d orbitals hold 7.98 electrons, and dxy + dx²−y² − (dxz + dyz)/2 − dz² is +0.03, with z along the axis of Vzz; Ir3's d orbitals hold 7.98 electrons, and dxy + dx²−y² − (dxz + dyz)/2 − dz² is +0.03, with z along the axis of Vzz; Ir4's d orbitals hold 7.98 electrons, and dxy + dx²−y² − (dxz + dyz)/2 − dz² is −0.01, with z along the axis of Vzz. These counts move charge from anions to cations, so they compare only between sites with like neighbours, and to about 0.03 electron. A positive imbalance makes Vzz more positive, but uneven p orbitals, which aren't counted, often outweigh it.", "The isomer shift is against Ir metal, from the density at the nucleus by a straight line that is fitted to the measured shifts of 7 sites. So few sites make the known error itself unsure, and five of them are complex ions, which we calculated in salts of our own choice."]}, "run_times": {"this_property": ["r²SCAN single point with electric field gradients (24 atoms, 120 k-points): 96 s on 4 vCPUs (Intel Xeon).", "r²SCAN single point (24 atoms, 120 k-points): 35 s on 16 vCPUs (AMD EPYC).", "Together these used 16 vCPU-minutes."]}}